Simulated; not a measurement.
{"formula": "Na2PbI4", "space_group": "Cmmm", "property": "point defect", "of": {"defect": "Tl on Pb's site"}, "method": {"name": "HSE06 supercell at one k-point, with the atoms held where r²SCAN+rVV10 left them after a search in PBEsol, and corrected for its size", "program": "VASP 6.6.1, with our DFT code for the band gap and the permittivities, and pydefect 0.10.1 for the correction", "known_error": "Only two deep acceptors' levels were checked, which were 0.06 and 0.13 eV deeper than measured; it binds localised holes less deeply than our study in r²SCAN, by up to 2 eV in the widest gaps."}, "notes": ["Charges from +1 to −1 were calculated, in a supercell of 56 atoms whose images lie 12.8 Å apart. There, at one mean-value k-point, away from Γ, VASP relaxed nine defect structures with PBEsol, and then, with r²SCAN+rVV10, the best at each charge that the defect held. A relaxation stops, often at its first step in the second functional, once it is predicted to gain under 4 meV more in the first or 8 meV in the second, and that gain is counted. One that runs out of steps may have up to 50 meV left. The size correction (after Kumagai and Oba) uses a static permittivity of 6.7 to 13.7 by axis.", "Spin–orbit coupling is left out, and could move a level in the 6p shell of Tl by half an eV or more, though hardly one in its 6s shell.", "Only the nearest neighbours are listed, so longer bonds may be left out.", "The remaining notes are on the crystal's structure and ground state.", "Without spin–orbit coupling, the gap in r²SCAN+rVV10 of a halide of Tl or Pb is typically about 10% too narrow.", "With spin–orbit coupling a gap in r²SCAN+rVV10 is usually too narrow, so it needn't be nearer the real one than the gap without."], "caution": "Some of these results are doubtful; see the notes after them.", "structure": {"cell": {"a": 8.981, "b": 12.824, "c": 4.543}, "sites": [["Na", "4e", 0.25, 0.25, 0], ["Pb", "2c", 0.5, 0, 0.5], ["I", "4g", 0.2434, 0, 0], ["I", "4j", 0, 0.2481, 0.5]], "relaxed_in": "r²SCAN+rVV10", "starting_structure": "a calculated one from the Alexandria database"}, "values": {"host_band_gap_eV": 3.57, "stable_charges": [1, 0, -1], "transition_levels": [{"charges": "+1/0", "above_valence_band_eV": 0.71, "below_conduction_band_eV": 2.86}, {"charges": "0/-1", "above_valence_band_eV": 0.91, "below_conduction_band_eV": 2.66}]}, "ground_state": {"method": "r²SCAN+rVV10", "program": "our DFT code", "energy_above_hull_meV_per_atom": 2, "magnetic_order": "none"}, "notes_on_the_results": {"notes": ["VASP then ran HSE06 on four of the defect's structures and on the perfect cell, with the atoms held. Those are the states that were stable in r²SCAN or might become so, and the hybrid hasn't tested any other charge. The valence-band top is the perfect cell's highest level, moved by r²SCAN's step from its k-point to the true top, and the gap of 3.6 eV is HSE06's by our DFT code. These values leave out spin–orbit coupling, which narrows the ground state's gap by 0.64 eV.", "As the Fermi level rises through the gap, the defect's charge goes from +1 to 0, then −1. (+1/0) lies 0.71 eV above the valence-band top and 2.86 eV below the conduction-band bottom. (0/−1) lies 0.91 eV above the valence-band top and 2.66 eV below the conduction-band bottom.", "Counting from the valence-band top, the study from r²SCAN+rVV10's energies, in the same gap, has (+1/0) unsettled at 0.33 eV; (0/−1) at 1.26 eV. That study's energy at a charge of 0 isn't plain r²SCAN's, whose self-interaction tends to spread a carrier. The trapped hole's energy is taken from its orbital, as calculated in the same structure without that carrier.", "At a charge of −1, it has 6 I at 3.42 Å, where Pb had 6 I at 3.23 Å. At a charge of 0, with one unpaired electron and 35% of the atoms' spin on one Tl, it has 6 I at 3.19 to 3.22 Å, where Pb had 6 I at 3.23 Å. At a charge of +1, it has 6 I at 3.03 Å, where Pb had 6 I at 3.23 Å.", "With self-interaction taken out, the study in r²SCAN traps a hole 1.26 eV from the valence-band top, at a charge of 0. Methods can differ by half an eV or more on such a carrier, even on one structure.", "The charge 0 is stable by only 0.10 eV, which is within this method's error, so it may not be stable at all. In such a compound of Pb, HSE06's gap may be too wide as well as too narrow, and the levels' depths err with it."]}, "run_times": {"this_property": ["Our DFT code, r²SCAN single point, 2 runs (7 atoms): 7 s (32 k-points) and 9 s (144 k-points) on 4 vCPUs (Intel Xeon).", "Our DFT code, r²SCAN single point with band energies, 3 runs (7 atoms): from 6 s (105 k-points, bands at 4 k-points) to 9 s (32 k-points, bands at 64 k-points) on 4 vCPUs, summing to 22 s.", "Our DFT code, HSE06 single point with band energies (7 atoms, 36 k-points, bands at 5 k-points): 66 s on 16 vCPUs (Intel Xeon).", "Our DFT code, r²SCAN DFPT Γ-point phonons, permittivity and Born charges with their ground state (7 atoms, 32 k-points, 150-point k-mesh for the density and further k-points of its own for the field's response): 26 s on 16 vCPUs (Intel Xeon).", "pydefect, finite-size charge corrections, 16 runs: 2 to 3 s each on 4 vCPUs, summing to 38 s.", "Its runs, timed or not, include those on the perfect crystal, and the semilocal search for the defect's structures."]}}